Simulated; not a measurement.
{"formula": "NiTiO3", "space_group": "R-3", "property": "permittivity and refractive index", "units": {}, "notes": ["The starting structure is a measured one from the Crystallography Open Database, with 10 atoms in the primitive cell.", "The ground states with a U are in r²SCAN+U (U = 2.4 eV on Ni and 1.4 eV on Ti) and PBE+U (U = 6.2 eV on Ni).", "Each ground state has the lowest of a few collinear magnetic orders, which needn't be the real crystal's.", "A method without structure_from relaxed the crystal itself. Its time sums all of its runs on this crystal, with any search of magnetic orders. A method with structure_from starts from that ground state, whose runs its time leaves out, and so does one with relaxed_again_from, which then relaxes the crystal by its own method. Runs on elements and free atoms, which many crystals share, are mostly left out too. Machines differ, so like runs' times can differ severalfold. K-points are counted before symmetry."], "calculated": {"the local density approximation": [{"method": "LDA", "program": "our DFT code", "structure_from": "LDA", "calculation": "the dielectric response", "magnetic_order_of_its_ground_state": "antiferromagnetic", "qualified_as": {"refractive index": "of the electrons alone, at long wavelengths", "birefringence": "of the electrons alone, at long wavelengths; in size"}, "caution": "Some of these results are doubtful; see the notes after them.", "values": {"static permittivity": 29.3, "electronic permittivity": 13.2, "refractive index": 3.63, "birefringence": 0.296}, "details": {"static permittivity": "a mean over directions, with 30.7 along a and 26.6 along c of the calculated R-3 cell", "electronic permittivity": "a mean over directions, with 12.5 along a and 14.6 along c of the calculated R-3 cell", "refractive index": "a mean over directions, with 3.53 along a and 3.82 along c of the calculated R-3 cell"}, "vCPU_hours": 16, "longest_run": "Our DFT code, LDA DFPT Γ-point phonons, permittivity and Born charges with their ground state (20 atoms, 196 k-points, 256-point k-mesh for the field's response in a reduced basis, spin-polarised): 61 min on 16 vCPUs (AMD EPYC)", "notes_on_the_results": {"notes": ["The k-mesh may be coarse for the vibrations. It wasn't refined further, since a small error in their forces would change the static permittivity by under 4%.", "In LDA, whose gaps are usually too narrow, the least direct gap is only 0.84 eV, so the index and the figures that follow from it may be too large."]}}], "GGAs": [{"method": "BLYP", "program": "our DFT code", "structure_from": "BLYP", "calculation": "the dielectric response", "magnetic_order_of_its_ground_state": "antiferromagnetic", "qualified_as": {"refractive index": "of the electrons alone, at long wavelengths", "birefringence": "of the electrons alone, at long wavelengths; in size"}, "caution": "Some of these results are doubtful; see the notes after them.", "values": {"static permittivity": 24.1, "electronic permittivity": 7.95, "refractive index": 2.82, "birefringence": 0.161}, "details": {"static permittivity": "a mean over directions, with 27.4 along a and 17.4 along c of the calculated R-3 cell", "electronic permittivity": "a mean over directions, with 8.25 along a and 7.35 along c of the calculated R-3 cell", "refractive index": "a mean over directions, with 2.87 along a and 2.71 along c of the calculated R-3 cell"}, "vCPU_hours": 1.2, "longest_run": "Our DFT code, BLYP DFPT Γ-point phonons, permittivity and Born charges with their ground state (10 atoms, 6×6×6 k-mesh, 6×6×6 k-mesh for the field's response in a reduced basis, spin-polarised): 4.5 min on 16 vCPUs (Intel Xeon)", "notes_on_the_results": {"notes": ["In BLYP, whose gaps are usually too narrow, the least direct gap is only 1.31 eV, so the index and the figures that follow from it may be too large."]}}, {"method": "PBE", "program": "our DFT code", "structure_from": "PBE", "calculation": "the dielectric response", "magnetic_order_of_its_ground_state": "antiferromagnetic", "qualified_as": {"refractive index": "of the electrons alone, at long wavelengths", "birefringence": "of the electrons alone, at long wavelengths; in size"}, "caution": "Some of these results are doubtful; see the notes after them.", "values": {"static permittivity": 23.3, "electronic permittivity": 8.27, "refractive index": 2.88, "birefringence": 0.137}, "details": {"static permittivity": "a mean over directions, with 26.4 along a and 17.1 along c of the calculated R-3 cell", "electronic permittivity": "a mean over directions, with 8.53 along a and 7.75 along c of the calculated R-3 cell", "refractive index": "a mean over directions, with 2.92 along a and 2.78 along c of the calculated R-3 cell"}, "vCPU_hours": 3.4, "longest_run": "Our DFT code, PBE DFPT Γ-point phonons, permittivity and Born charges with their ground state (10 atoms, 6×6×6 k-mesh, 6×6×6 k-mesh for the field's response in a reduced basis, spin-polarised): 13 min on 16 vCPUs (Intel Xeon)", "notes_on_the_results": {"notes": ["In PBE, whose gaps are usually too narrow, the least direct gap is only 1.27 eV, so the index and the figures that follow from it may be too large."]}}, {"method": "PBEsol", "program": "our DFT code", "structure_from": "PBEsol", "calculation": "the dielectric response", "magnetic_order_of_its_ground_state": "antiferromagnetic", "qualified_as": {"refractive index": "of the electrons alone, at long wavelengths", "birefringence": "of the electrons alone, at long wavelengths; in size"}, "caution": "Some of these results are doubtful; see the notes after them.", "values": {"static permittivity": 26.4, "electronic permittivity": 9.96, "refractive index": 3.16, "birefringence": 0.0526}, "details": {"static permittivity": "a mean over directions, with 28.7 along a and 21.9 along c of the calculated R-3 cell", "electronic permittivity": "a mean over directions, with 9.85 along a and 10.2 along c of the calculated R-3 cell", "refractive index": "a mean over directions, with 3.14 along a and 3.19 along c of the calculated R-3 cell"}, "vCPU_hours": 3.5, "longest_run": "Our DFT code, PBEsol DFPT Γ-point phonons, permittivity and Born charges with their ground state (20 atoms, 108 k-points, 256-point k-mesh for the field's response in a reduced basis, spin-polarised): 13 min on 16 vCPUs (Intel Xeon)", "notes_on_the_results": {"notes": ["In PBEsol, whose gaps are usually too narrow, the least direct gap is only 1.11 eV, so the index and the figures that follow from it may be too large."]}}, {"method": "revPBE", "program": "our DFT code", "structure_from": "revPBE", "calculation": "the dielectric response", "magnetic_order_of_its_ground_state": "antiferromagnetic", "qualified_as": {"refractive index": "of the electrons alone, at long wavelengths", "birefringence": "of the electrons alone, at long wavelengths; in size"}, "caution": "Some of these results are doubtful; see the notes after them.", "values": {"static permittivity": 24.1, "electronic permittivity": 7.91, "refractive index": 2.81, "birefringence": 0.151}, "details": {"static permittivity": "a mean over directions, with 27.4 along a and 17.4 along c of the calculated R-3 cell", "electronic permittivity": "a mean over directions, with 8.19 along a and 7.34 along c of the calculated R-3 cell", "refractive index": "a mean over directions, with 2.86 along a and 2.71 along c of the calculated R-3 cell"}, "vCPU_hours": 3.3, "longest_run": "Our DFT code, revPBE DFPT Γ-point phonons, permittivity and Born charges with their ground state (10 atoms, 6×6×6 k-mesh, 6×6×6 k-mesh for the field's response in a reduced basis, spin-polarised): 12 min on 16 vCPUs (Intel Xeon)", "notes_on_the_results": {"notes": ["In revPBE, whose gaps are usually too narrow, the least direct gap is only 1.34 eV, so the index and the figures that follow from it may be too large."]}}, {"method": "RPBE", "program": "our DFT code", "structure_from": "RPBE", "calculation": "the dielectric response", "magnetic_order_of_its_ground_state": "antiferromagnetic", "qualified_as": {"refractive index": "of the electrons alone, at long wavelengths", "birefringence": "of the electrons alone, at long wavelengths; in size"}, "caution": "Some of these results are doubtful; see the notes after them.", "values": {"static permittivity": 24.5, "electronic permittivity": 7.78, "refractive index": 2.79, "birefringence": 0.155}, "details": {"static permittivity": "a mean over directions, with 27.9 along a and 17.6 along c of the calculated R-3 cell", "electronic permittivity": "a mean over directions, with 8.07 along a and 7.21 along c of the calculated R-3 cell", "refractive index": "a mean over directions, with 2.84 along a and 2.69 along c of the calculated R-3 cell"}, "vCPU_hours": 1.9, "longest_run": "Our DFT code, RPBE DFPT Γ-point phonons, permittivity and Born charges with their ground state (10 atoms, 6×6×6 k-mesh, 6×6×6 k-mesh for the field's response in a reduced basis, spin-polarised): 7.0 min on 16 vCPUs (Intel Xeon)", "notes_on_the_results": {"notes": ["In RPBE, whose gaps are usually too narrow, the least direct gap is only 1.37 eV, so the index and the figures that follow from it may be too large."]}}], "GGAs with dispersion forces": [{"method": "PBE+D3", "program": "our DFT code", "structure_from": "PBE+D3", "calculation": "the dielectric response", "magnetic_order_of_its_ground_state": "antiferromagnetic", "qualified_as": {"refractive index": "of the electrons alone, at long wavelengths", "birefringence": "of the electrons alone, at long wavelengths; in size"}, "caution": "Some of these results are doubtful; see the notes after them.", "values": {"static permittivity": 25.4, "electronic permittivity": 8.77, "refractive index": 2.96, "birefringence": 0.0299}, "details": {"static permittivity": "a mean over directions, with 27.9 along a and 20.5 along c of the calculated R-3 cell", "electronic permittivity": "a mean over directions, with 8.83 along a and 8.65 along c of the calculated R-3 cell", "refractive index": "a mean over directions, with 2.97 along a and 2.94 along c of the calculated R-3 cell"}, "vCPU_hours": 3.5, "longest_run": "Our DFT code, PBE+D3 DFPT Γ-point phonons, permittivity and Born charges with their ground state (20 atoms, 108 k-points, 144-point k-mesh for the field's response in a reduced basis, spin-polarised): 13 min on 16 vCPUs (Intel Xeon)", "notes_on_the_results": {"notes": ["In PBE+D3, whose gaps are usually too narrow, the least direct gap is only 1.29 eV, so the index and the figures that follow from it may be too large.", "D3's coefficients change steeply with this crystal's size, which may have given it a false cell, energy, modulus or magnetic order."]}}, {"method": "revPBE+D3", "program": "our DFT code", "structure_from": "revPBE+D3", "calculation": "the dielectric response", "magnetic_order_of_its_ground_state": "antiferromagnetic", "qualified_as": {"refractive index": "of the electrons alone, at long wavelengths", "birefringence": "of the electrons alone, at long wavelengths; in size"}, "caution": "Some of these results are doubtful; see the notes after them.", "values": {"static permittivity": 25.0, "electronic permittivity": 8.49, "refractive index": 2.91, "birefringence": 0.051}, "details": {"static permittivity": "a mean over directions, with 27.4 along a and 20.2 along c of the calculated R-3 cell", "electronic permittivity": "a mean over directions, with 8.59 along a and 8.29 along c of the calculated R-3 cell", "refractive index": "a mean over directions, with 2.93 along a and 2.88 along c of the calculated R-3 cell"}, "vCPU_hours": 2.9, "longest_run": "Our DFT code, revPBE+D3 DFPT Γ-point phonons, permittivity and Born charges with their ground state (20 atoms, 108 k-points, 144-point k-mesh for the field's response in a reduced basis, spin-polarised): 11 min on 16 vCPUs (Intel Xeon)", "notes_on_the_results": {"notes": ["In revPBE+D3, whose gaps are usually too narrow, the least direct gap is only 1.35 eV, so the index and the figures that follow from it may be too large.", "D3's coefficients change steeply with this crystal's size, which may have given it a false cell, energy, modulus or magnetic order."]}}], "meta-GGAs": [{"method": "r²SCAN+D3, with HSE06's ε∞", "program": "our DFT code", "structure_from": "r²SCAN+D3", "calculation": "the dielectric response", "magnetic_order_of_its_ground_state": "antiferromagnetic", "values": {"static permittivity": 18.7}, "details": {"static permittivity": "a mean over directions, with 21.2 along a and 13.6 along c of the calculated R-3 cell"}, "vCPU_hours": 18, "longest_run": "Our DFT code, r²SCAN+D3 finite-difference Γ-point phonons with their ground state (20 atoms, 81 k-points, spin-polarised): 30 min on 16 vCPUs (Intel Xeon)", "time_is_shared_with": ["HSE06"]}, {"method": "r²SCAN+D4, with HSE06's ε∞", "program": "our DFT code", "structure_from": "r²SCAN+D4", "calculation": "the dielectric response", "magnetic_order_of_its_ground_state": "antiferromagnetic", "values": {"static permittivity": 18.8}, "details": {"static permittivity": "a mean over directions, with 21.4 along a and 13.7 along c of the calculated R-3 cell"}, "vCPU_hours": 18, "longest_run": "Our DFT code, r²SCAN+D4 finite-difference Γ-point phonons with their ground state (20 atoms, 81 k-points, spin-polarised): 29 min on 16 vCPUs (Intel Xeon)", "time_is_shared_with": ["HSE06"]}, {"method": "r²SCAN+rVV10, with HSE06's ε∞", "program": "our DFT code", "structure_from": "r²SCAN+rVV10", "calculation": "the dielectric response", "magnetic_order_of_its_ground_state": "antiferromagnetic", "values": {"static permittivity": 18.6}, "details": {"static permittivity": "a mean over directions, with 21.1 along a and 13.5 along c of the calculated R-3 cell"}, "vCPU_hours": 20, "longest_run": "Our DFT code, r²SCAN+rVV10 finite-difference Γ-point phonons with their ground state (20 atoms, 81 k-points, spin-polarised): 35 min on 16 vCPUs (Intel Xeon)", "time_is_shared_with": ["HSE06"]}, {"method": "r²SCAN, with HSE06's ε∞", "program": "our DFT code", "structure_from": "r²SCAN", "calculation": "the dielectric response", "magnetic_order_of_its_ground_state": "antiferromagnetic", "values": {"static permittivity": 19.0}, "details": {"static permittivity": "a mean over directions, with 21.7 along a and 13.7 along c of the calculated R-3 cell"}, "vCPU_hours": 14, "longest_run": "Our DFT code, r²SCAN finite-difference Γ-point phonons with their ground state (20 atoms, 81 k-points, spin-polarised): 12 min on 16 vCPUs (Intel Xeon)", "time_is_shared_with": ["HSE06"]}], "functionals with a Hubbard U": [{"method": "PBE+U", "program": "our DFT code", "structure_from": "PBE+U", "calculation": "the dielectric response", "magnetic_order_of_its_ground_state": "antiferromagnetic", "qualified_as": {"refractive index": "of the electrons alone, at long wavelengths", "birefringence": "of the electrons alone, at long wavelengths; in size"}, "values": {"static permittivity": 20.9, "electronic permittivity": 5.74, "refractive index": 2.4, "birefringence": 0.214}, "details": {"static permittivity": "a mean over directions, with 24.1 along a and 14.5 along c of the calculated R-3 cell", "electronic permittivity": "a mean over directions, with 6.08 along a and 5.07 along c of the calculated R-3 cell", "refractive index": "a mean over directions, with 2.47 along a and 2.25 along c of the calculated R-3 cell"}, "vCPU_hours": 0.7, "longest_run": "Our DFT code, PBE+U DFPT Γ-point phonons, permittivity and Born charges with their ground state (10 atoms, 98 k-points, 128-point k-mesh for the field's response in a reduced basis, spin-polarised): 2.6 min on 16 vCPUs (Intel Xeon)"}, {"method": "PBEsol+U", "program": "our DFT code", "relaxed_again_from": "r²SCAN+U", "calculation": "the dielectric response", "magnetic_order_of_its_ground_state": "antiferromagnetic", "qualified_as": {"static permittivity": "on the crystal relaxed again in that, with a U of 6.2 eV on Ni", "electronic permittivity": "on the crystal relaxed again in that, with a U of 6.2 eV on Ni", "refractive index": "of the electrons alone, at long wavelengths, on the crystal relaxed again in that, with a U of 6.2 eV on Ni", "birefringence": "of the electrons alone, at long wavelengths, on the crystal relaxed again in that, with a U of 6.2 eV on Ni; in size"}, "values": {"static permittivity": 20.1, "electronic permittivity": 5.96, "refractive index": 2.44, "birefringence": 0.193}, "details": {"static permittivity": "a mean over directions, with 23 along a and 14.3 along c of the calculated R-3 cell", "electronic permittivity": "a mean over directions, with 6.27 along a and 5.34 along c of the calculated R-3 cell", "refractive index": "a mean over directions, with 2.5 along a and 2.31 along c of the calculated R-3 cell"}, "vCPU_hours": 3.1, "longest_run": "Our DFT code, PBEsol+U DFPT Γ-point phonons, permittivity and Born charges with their ground state (20 atoms, 49 k-points, 128-point k-mesh for the field's response in a reduced basis, spin-polarised): 10 min on 16 vCPUs (Intel Xeon)"}, {"method": "PBEsol+U", "program": "VASP 6.6.1", "relaxed_again_from": "r²SCAN+U", "calculation": "the dielectric response", "magnetic_order_of_its_ground_state": "antiferromagnetic", "qualified_as": {"static permittivity": "on the crystal relaxed again in that", "electronic permittivity": "on the crystal relaxed again in that", "refractive index": "of the electrons alone, at long wavelengths, on the crystal relaxed again in that", "birefringence": "of the electrons alone, at long wavelengths, on the crystal relaxed again in that; in size"}, "notes": ["VASP calculated the response to a field by perturbation theory, and the vibrations at Γ from displacements in PBEsol+U, for the crystal as our DFT code relaxed it, in its magnetic order."], "values": {"static permittivity": 19.6, "electronic permittivity": 5.86, "refractive index": 2.42, "birefringence": 0.202}, "details": {"static permittivity": "a mean over directions, with 22.6 along a and 13.6 along c of the calculated R-3 cell", "electronic permittivity": "a mean over directions, with 6.18 along a and 5.22 along c of the calculated R-3 cell", "refractive index": "a mean over directions, with 2.49 along a and 2.28 along c of the calculated R-3 cell"}}, {"method": "r²SCAN+U, with HSE06's ε∞", "program": "our DFT code", "structure_from": "r²SCAN+U", "calculation": "the dielectric response", "magnetic_order_of_its_ground_state": "antiferromagnetic", "caution": "Some of these results are doubtful; see the notes after them.", "values": {"static permittivity": 18.1}, "details": {"static permittivity": "a mean over directions, with 20.5 along a and 13.4 along c of the calculated R-3 cell"}, "vCPU_hours": 17, "longest_run": "Our DFT code, r²SCAN+U finite-difference Γ-point phonons with their ground state (20 atoms, 49 k-points, spin-polarised): 25 min on 16 vCPUs (Intel Xeon)", "time_is_shared_with": ["HSE06"], "notes_on_the_results": {"notes": ["The field's k-mesh was a little too coarse. So the response is corrected by half of the change that PBEsol+U shows from that mesh to a converged one, since HSE06's electronic permittivity changed by about that share in our tests."]}}], "hybrid functionals": [{"method": "B3LYP", "program": "our DFT code", "structure_from": "B3LYP", "calculation": "the dielectric response", "magnetic_order_of_its_ground_state": "antiferromagnetic", "qualified_as": {"refractive index": "of the electrons alone, at long wavelengths", "birefringence": "of the electrons alone, at long wavelengths; in size"}, "values": {"static permittivity": 20.4, "electronic permittivity": 5.27, "refractive index": 2.3, "birefringence": 0.155}, "details": {"static permittivity": "a mean over directions, with 23.2 along a and 14.8 along c of the calculated R-3 cell", "electronic permittivity": "a mean over directions, with 5.51 along a and 4.8 along c of the calculated R-3 cell", "refractive index": "a mean over directions, with 2.35 along a and 2.19 along c of the calculated R-3 cell"}, "vCPU_hours": 25, "longest_run": "Our DFT code, B3LYP DFPT Γ-point phonons with their ground state (20 atoms, 25 k-points, spin-polarised): 36 min on 32 vCPUs (Intel Xeon)"}, {"method": "HSE06", "program": "our DFT code", "structure_from": "r²SCAN+U", "calculation": "the dielectric response", "magnetic_order_of_its_ground_state": "antiferromagnetic", "qualified_as": {"electronic permittivity": "on the structure from r²SCAN+U", "refractive index": "on the structure from r²SCAN+U, of the electrons alone, at long wavelengths", "birefringence": "on the structure from r²SCAN+U, of the electrons alone, at long wavelengths; in size"}, "caution": "Some of these results are doubtful; see the notes after them.", "values": {"electronic permittivity": 5.15, "refractive index": 2.27, "birefringence": 0.151}, "details": {"electronic permittivity": "a mean over directions, with 5.38 along a and 4.7 along c of the calculated R-3 cell", "refractive index": "a mean over directions, with 2.32 along a and 2.17 along c of the calculated R-3 cell"}, "vCPU_hours": 5.3, "longest_run": "Our DFT code, HSE06 DFPT permittivity and Born charges with their ground state (20 atoms, 16 k-points, spin-polarised): 19 min on 16 vCPUs (AMD EPYC)", "time_is_shared_with": ["r²SCAN+U, with HSE06's ε∞"], "notes_on_the_results": {"notes": ["The field's k-mesh was a little too coarse. So the response is corrected by half of the change that PBEsol+U shows from that mesh to a converged one, since HSE06's electronic permittivity changed by about that share in our tests."]}}, {"method": "HSE06", "program": "our DFT code", "structure_from": "HSE06", "calculation": "the dielectric response", "magnetic_order_of_its_ground_state": "antiferromagnetic", "qualified_as": {"refractive index": "of the electrons alone, at long wavelengths", "birefringence": "of the electrons alone, at long wavelengths; in size"}, "values": {"static permittivity": 18.8, "electronic permittivity": 5.08, "refractive index": 2.25, "birefringence": 0.147}, "details": {"static permittivity": "a mean over directions, with 21.3 along a and 13.7 along c of the calculated R-3 cell", "electronic permittivity": "a mean over directions, with 5.3 along a and 4.65 along c of the calculated R-3 cell", "refractive index": "a mean over directions, with 2.3 along a and 2.16 along c of the calculated R-3 cell"}, "vCPU_hours": 32, "longest_run": "Our DFT code, HSE06 DFPT Γ-point phonons with their ground state (20 atoms, 25 k-points, spin-polarised): 45 min on 32 vCPUs (Intel Xeon)"}, {"method": "HSE06", "program": "our DFT code", "structure_from": "r²SCAN", "calculation": "the dielectric response", "magnetic_order_of_its_ground_state": "antiferromagnetic", "qualified_as": {"electronic permittivity": "on the structure from r²SCAN", "refractive index": "on the structure from r²SCAN, of the electrons alone, at long wavelengths", "birefringence": "on the structure from r²SCAN, of the electrons alone, at long wavelengths; in size"}, "values": {"electronic permittivity": 5.16, "refractive index": 2.27, "birefringence": 0.154}, "details": {"electronic permittivity": "a mean over directions, with 5.39 along a and 4.7 along c of the calculated R-3 cell", "refractive index": "a mean over directions, with 2.32 along a and 2.17 along c of the calculated R-3 cell"}, "vCPU_hours": 4.4, "longest_run": "Our DFT code, HSE06 DFPT permittivity and Born charges with their ground state (20 atoms, 25 k-points, spin-polarised): 7.1 min on 32 vCPUs (Intel Xeon)", "time_is_shared_with": ["r²SCAN, with HSE06's ε∞"]}, {"method": "HSE06", "program": "our DFT code", "structure_from": "r²SCAN+rVV10", "calculation": "the dielectric response", "magnetic_order_of_its_ground_state": "antiferromagnetic", "qualified_as": {"electronic permittivity": "on the structure from r²SCAN+rVV10", "refractive index": "on the structure from r²SCAN+rVV10, of the electrons alone, at long wavelengths", "birefringence": "on the structure from r²SCAN+rVV10, of the electrons alone, at long wavelengths; in size"}, "values": {"electronic permittivity": 5.19, "refractive index": 2.28, "birefringence": 0.153}, "details": {"electronic permittivity": "a mean over directions, with 5.42 along a and 4.73 along c of the calculated R-3 cell", "refractive index": "a mean over directions, with 2.33 along a and 2.17 along c of the calculated R-3 cell"}, "vCPU_hours": 3.1, "longest_run": "Our DFT code, HSE06 DFPT permittivity and Born charges with their ground state (20 atoms, 25 k-points, spin-polarised): 10 min on 16 vCPUs (AMD EPYC)", "time_is_shared_with": ["r²SCAN+rVV10, with HSE06's ε∞"]}, {"method": "HSE06", "program": "our DFT code", "structure_from": "r²SCAN+D3", "calculation": "the dielectric response", "magnetic_order_of_its_ground_state": "antiferromagnetic", "qualified_as": {"electronic permittivity": "on the structure from r²SCAN+D3", "refractive index": "on the structure from r²SCAN+D3, of the electrons alone, at long wavelengths", "birefringence": "on the structure from r²SCAN+D3, of the electrons alone, at long wavelengths; in size"}, "values": {"electronic permittivity": 5.18, "refractive index": 2.28, "birefringence": 0.153}, "details": {"electronic permittivity": "a mean over directions, with 5.41 along a and 4.72 along c of the calculated R-3 cell", "refractive index": "a mean over directions, with 2.33 along a and 2.17 along c of the calculated R-3 cell"}, "vCPU_hours": 2.9, "longest_run": "Our DFT code, HSE06 DFPT permittivity and Born charges with their ground state (20 atoms, 25 k-points, spin-polarised): 10 min on 16 vCPUs (AMD EPYC)", "time_is_shared_with": ["r²SCAN+D3, with HSE06's ε∞"]}, {"method": "HSE06", "program": "our DFT code", "structure_from": "r²SCAN+D4", "calculation": "the dielectric response", "magnetic_order_of_its_ground_state": "antiferromagnetic", "qualified_as": {"electronic permittivity": "on the structure from r²SCAN+D4", "refractive index": "on the structure from r²SCAN+D4, of the electrons alone, at long wavelengths", "birefringence": "on the structure from r²SCAN+D4, of the electrons alone, at long wavelengths; in size"}, "values": {"electronic permittivity": 5.17, "refractive index": 2.27, "birefringence": 0.153}, "details": {"electronic permittivity": "a mean over directions, with 5.4 along a and 4.71 along c of the calculated R-3 cell", "refractive index": "a mean over directions, with 2.32 along a and 2.17 along c of the calculated R-3 cell"}, "vCPU_hours": 2.6, "longest_run": "Our DFT code, HSE06 DFPT permittivity and Born charges with their ground state (20 atoms, 25 k-points, spin-polarised): 8.2 min on 16 vCPUs (AMD EPYC)", "time_is_shared_with": ["r²SCAN+D4, with HSE06's ε∞"]}, {"method": "HSE06+D3", "program": "our DFT code", "structure_from": "HSE06+D3", "calculation": "the dielectric response", "magnetic_order_of_its_ground_state": "antiferromagnetic", "qualified_as": {"refractive index": "of the electrons alone, at long wavelengths", "birefringence": "of the electrons alone, at long wavelengths; in size"}, "caution": "Some of these results are doubtful; see the notes after them.", "values": {"static permittivity": 17.9, "electronic permittivity": 5.11, "refractive index": 2.26, "birefringence": 0.145}, "details": {"static permittivity": "a mean over directions, with 20.3 along a and 13.2 along c of the calculated R-3 cell", "electronic permittivity": "a mean over directions, with 5.33 along a and 4.68 along c of the calculated R-3 cell", "refractive index": "a mean over directions, with 2.31 along a and 2.16 along c of the calculated R-3 cell"}, "vCPU_hours": 24, "longest_run": "Our DFT code, HSE06+D3 DFPT Γ-point phonons with their ground state (20 atoms, 25 k-points, spin-polarised): 76 min on 16 vCPUs (AMD EPYC)", "notes_on_the_results": {"notes": ["D3's coefficients change steeply with this crystal's size, which may have given it a false cell, energy, modulus or magnetic order."]}}, {"method": "HSEsol", "program": "our DFT code", "structure_from": "HSEsol", "calculation": "the dielectric response", "magnetic_order_of_its_ground_state": "antiferromagnetic", "qualified_as": {"refractive index": "of the electrons alone, at long wavelengths", "birefringence": "of the electrons alone, at long wavelengths; in size"}, "values": {"static permittivity": 18.1, "electronic permittivity": 5.22, "refractive index": 2.29, "birefringence": 0.139}, "details": {"static permittivity": "a mean over directions, with 20.5 along a and 13.2 along c of the calculated R-3 cell", "electronic permittivity": "a mean over directions, with 5.43 along a and 4.81 along c of the calculated R-3 cell", "refractive index": "a mean over directions, with 2.33 along a and 2.19 along c of the calculated R-3 cell"}, "vCPU_hours": 20, "longest_run": "Our DFT code, HSEsol DFPT Γ-point phonons with their ground state (20 atoms, 25 k-points, spin-polarised): 41 min on 16 vCPUs (Intel Xeon)"}, {"method": "PBE0", "program": "our DFT code", "structure_from": "PBE0", "calculation": "the dielectric response", "magnetic_order_of_its_ground_state": "antiferromagnetic", "qualified_as": {"refractive index": "of the electrons alone, at long wavelengths", "birefringence": "of the electrons alone, at long wavelengths; in size"}, "values": {"static permittivity": 18.7, "electronic permittivity": 5.05, "refractive index": 2.25, "birefringence": 0.148}, "details": {"static permittivity": "a mean over directions, with 21.3 along a and 13.6 along c of the calculated R-3 cell", "electronic permittivity": "a mean over directions, with 5.27 along a and 4.61 along c of the calculated R-3 cell", "refractive index": "a mean over directions, with 2.3 along a and 2.15 along c of the calculated R-3 cell"}, "vCPU_hours": 29, "longest_run": "Our DFT code, PBE0 DFPT Γ-point phonons with their ground state (20 atoms, 25 k-points, spin-polarised): 45 min on 32 vCPUs (Intel Xeon)"}, {"method": "r²SCAN+U with independent particles and HSE06's gap", "program": "our DFT code", "structure_from": "r²SCAN+U", "calculation": "an absorption spectrum", "magnetic_order_of_its_ground_state": "antiferromagnetic", "qualified_as": {"electronic permittivity": "a mean over directions"}, "values": {"electronic permittivity": 5.04}, "vCPU_hours": 8.3, "longest_run": "Our DFT code, r²SCAN+U single point with independent-particle optics (20 atoms, 256 k-points, 90 empty bands, spin-polarised): 28 min on 16 vCPUs (Intel Xeon)", "time_is_shared_with": ["r²SCAN+U with independent particles and HSE06's gap, at 589 nm", "r²SCAN+U with independent particles and HSE06's gap, at long wavelengths"]}, {"method": "r²SCAN+U with independent particles and HSE06's gap, at 589 nm", "program": "our DFT code", "structure_from": "r²SCAN+U", "calculation": "an absorption spectrum", "magnetic_order_of_its_ground_state": "antiferromagnetic", "qualified_as": {"refractive index": "a mean over directions", "birefringence": "in size"}, "values": {"refractive index": 2.32, "birefringence": 0.137}, "vCPU_hours": 8.3, "longest_run": "Our DFT code, r²SCAN+U single point with independent-particle optics (20 atoms, 256 k-points, 90 empty bands, spin-polarised): 28 min on 16 vCPUs (Intel Xeon)", "time_is_shared_with": ["r²SCAN+U with independent particles and HSE06's gap", "r²SCAN+U with independent particles and HSE06's gap, at long wavelengths"]}, {"method": "r²SCAN+U with independent particles and HSE06's gap, at long wavelengths", "program": "our DFT code", "structure_from": "r²SCAN+U", "calculation": "an absorption spectrum", "magnetic_order_of_its_ground_state": "antiferromagnetic", "qualified_as": {"refractive index": "a mean over directions", "birefringence": "in size"}, "values": {"refractive index": 2.24, "birefringence": 0.124}, "vCPU_hours": 8.3, "longest_run": "Our DFT code, r²SCAN+U single point with independent-particle optics (20 atoms, 256 k-points, 90 empty bands, spin-polarised): 28 min on 16 vCPUs (Intel Xeon)", "time_is_shared_with": ["r²SCAN+U with independent particles and HSE06's gap", "r²SCAN+U with independent particles and HSE06's gap, at 589 nm"]}]}, "without_a_value": [{"methods": ["the dielectric response, on r²SCANh in our DFT code"], "why": "It ran, and gave no value of this that we count. Its report says: A magnet's response isn't set up here in r²SCANh."}, {"methods": ["the dielectric response, on r²SCAN0 in our DFT code"], "why": "It ran, and gave no value of this that we count. Its report says: A magnet's response isn't set up here in r²SCAN0."}]}